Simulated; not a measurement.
{"property": "XPS core-level shifts at a defect", "host": "germanium", "formula": "Ge", "space_group": "Fd-3m", "defect": "N on a site of Ge next to Si on a site of Ge", "symbol": "N_Ge–Si_Ge(-1)", "charge": -1, "series": ["Core-level shifts of N in germanium", "Core-level shifts of Si in germanium", "Core-level shifts of the host's atoms around a guest on a site of Ge next to Si on a site of Ge in germanium"], "method": "Every value is calculated by DFT, and not measured, in the plane-wave PAW program VASP 6.6.1. The cell has 216 sites, on the measured lattice (at 298 K, doi:10.1107/S0021889875010965), with one mean-value k-point, a cutoff of 410 eV, a finer grid for the density than usual and the PAW files Ge_GW, N and Si_GW. The Ge that gets a hole has Ge_d_GW instead, whose d shell is in the valence, both with the hole and without, but not in the relaxation or the table of atoms. The start is the lowest state of this charge in an earlier search of many sites, shapes and spins, in r²SCAN and HSE06. Its relaxation is in the meta-GGA r²SCAN, as a closed shell. That state's bonds, charges and core levels are used to choose at most three atoms, within 5.5 Å of the defect. On that structure, r²SCAN, the screened hybrid HSE06 and the GGA PBEsol give each one's binding energy as the difference of two total energies (ΔSCF), without and with a whole core hole. Its electron leaves the cell, the valence electrons relax, and the atoms and the other core electrons are held. The hole has no spin, and there is no spin–orbit coupling. Such an energy holds a constant of the PAW file, so only its shift is given, from a reference in the same supercell. Our own code aligns each cell with the perfect one by its far atoms' core levels, and takes out the potential of a charged defect's images, as Kumagai and Oba's point charges (Phys. Rev. B 89, 195205) in the crystal's calculated static permittivity. Bader charges are from critic2, with the smooth valence density summed in the whole density's basins, so they can differ from all-electron ones. The warm-ups start from neutral atoms' density, which in a charged cell draws a harmless warning from VASP's mixer (BRMIX).", "definitions": "A positive shift is to a higher binding energy. It's that between two peaks of one sample, with one Fermi level, in the limit of few defects. A defect that moves the Fermi level also moves all the peaks together, which isn't counted. A charged defect's own potential is counted, with no screening by free carriers or by a nearby defect of the other sign. The initial-state part is from the Kohn–Sham core level in the ground state, and the screening part is the rest, which is negative where the electrons screen the hole better than at the reference. The final state is the one that an SCF with a closed shell reached, and there are no satellites, widths or intensities. Few atoms lie beside a dilute defect, so a shift doesn't show that its peak could be seen. A small v is a vacancy.", "lab_check": "This method missed its lab check, whose mark was a mean miss of 25%. On 36 shifts of a host's atom with one or two known bonds changed, r²SCAN's mean miss was 0.63 eV, or 56% of the measured shifts' mean size (59% in HSE06 and 52% in PBEsol). Of the 34 that were measured at 0.3 eV or more, it gave 33 the right sign and 1 almost no shift, but it gave the smaller shift of Si–H in silicon the wrong sign. All are lines of O, C, Si, Ge or As, so no metal's line was checked, and none was measured at a lone defect in a bulk crystal. They are of the same bond at a surface, at an interface or in a film, where its strain, screening and charge differ. Our shift was too large in 13 of the 14 where our defect was charged (mostly O–H), and too small in 15 of the 22 where it was neutral. On 6 shifts between two forms of a guest, mostly in heavily doped or implanted samples, r²SCAN's mean miss was 2.55 eV (89%), with every sign right. Most of that miss is from two shifts in SiO₂ between forms of opposite charge, which it made about 2.5 times too large.", "known_error": "In our tests in r²SCAN, a cell about twice as large moved 35 shifts at 16 charged defects by a mean 0.02 eV (1.5% of their mean size) and at most 0.08, and 12 shifts at 6 neutral ones by a mean 0.04 eV (6%) and at most 0.15, at a deep defect in silicon. A cutoff of 600 eV with harder PAW files for the light elements moved 20 shifts by a mean 0.01 eV (0.7%). Like atoms' core levels in the perfect cells differ by up to 0.04 eV, and mostly by under 0.01, so a shift of under 0.1 eV means little. Searching 61 defects again, with three times the random moves, found a lower state at 7 of their 183 stable charges (4%).", "notes": ["With one k-point, atoms that should be alike beside a deep defect in silicon can differ in their places and shifts, and the most shifted of them is the one given. This host's narrow gap probably gives it the same error.", "In our tests on a few gas molecules, the frozen core of this PAW file for Si made Si 2p shifts about 10% larger than all-electron ΔSCF's in PySCF with bonds to F or Cl, and about 20% with bonds to O."], "lines": [{"line": "N 1s", "atom": "N1", "which": "the defect's own N", "neighbours_in_r²SCAN": "1 Si at 1.77 Å and 2 Ge at 1.97 to 1.98 Å", "Bader_charge_in_r²SCAN_e": -1.7, "against": "the line of N_Ge(-1) in the same crystal", "shift_eV": {"r²SCAN": 0.16, "HSE06": 0.15, "PBEsol": 0.14}, "agreement_between_methods": "The three methods agree on the sign. They span 0.02 eV, or 13% of their mean size.", "parts_in_r²SCAN_eV": {"initial_state": 0.02, "screening": 0.14}, "alignment_and_images_included_in_r²SCAN_eV": 0.0, "reference_sites_in_r²SCAN": [{"neighbours": "3 Ge at 1.94 to 1.95 Å", "Bader_charge_e": -1.38}]}, {"line": "Si 2p", "atom": "Si2", "which": "the defect's own Si", "neighbours_in_r²SCAN": "1 N at 1.77 Å and 3 Ge at 2.40 to 2.50 Å", "Bader_charge_in_r²SCAN_e": 1.1, "against": "the line of Si_Ge(0) in the same crystal", "shift_eV": {"r²SCAN": 0.47, "HSE06": 0.49, "PBEsol": 0.39}, "agreement_between_methods": "The three methods agree on the sign. They span 0.10 eV, or 22% of their mean size.", "parts_in_r²SCAN_eV": {"initial_state": 0.36, "screening": 0.11}, "alignment_and_images_included_in_r²SCAN_eV": -0.17, "reference_sites_in_r²SCAN": [{"neighbours": "4 Ge at 2.41 Å", "Bader_charge_e": 0.35}]}, {"line": "Ge 2p", "atom": "Ge3", "which": "the Ge whose bonds the defect changes most, or one of several such, which is on or near a site of its own, 2.0 Å from the nearest part of the defect", "neighbours_in_r²SCAN": "1 N at 1.97 Å and 3 Ge at 2.45 to 2.54 Å", "Bader_charge_in_r²SCAN_e": 0.48, "against": "the line of Ge in the perfect crystal", "shift_eV": {"r²SCAN": 0.34, "HSE06": 0.39, "PBEsol": 0.28}, "agreement_between_methods": "The three methods agree on the sign. They span 0.11 eV, or 33% of their mean size.", "parts_in_r²SCAN_eV": {"initial_state": 0.24, "screening": 0.1}, "alignment_and_images_included_in_r²SCAN_eV": -0.16, "reference_sites_in_r²SCAN": [{"neighbours": "4 Ge at 2.45 Å", "Bader_charge_e": 0.0}]}], "structure_in_r²SCAN": {"shape": "One N lies 0.85 Å from a 4-fold site of Ge, with 1 Si at 1.77 Å and 2 Ge at 1.97 to 1.98 Å. One Si lies 0.45 Å from a 4-fold site of Ge, with 1 N at 1.77 Å and 3 Ge at 2.40 to 2.50 Å. Those two atoms are 1.77 Å apart.", "largest_force_eV_per_Å": 0.02, "triplet_above_the_closed_shell_at_this_structure_and_k_point_eV": 0.64, "references": {"N_Ge(-1)": "One N lies 0.86 Å from a 4-fold site of Ge, with 3 Ge at 1.94 to 1.95 Å.", "Si_Ge(0)": "One Si lies on a 4-fold site of Ge, with 4 Ge at 2.41 Å."}, "primitive_cell_Å": ["0.0000 2.8289 -2.8289", "-2.8285 -2.8288 0.0000", "0.0000 2.8289 2.8289"], "supercell_matrix": [[3, 6, 3], [3, 0, 3], [3, 0, -3]], "nearest_image_Å": 17}, "run_times": ["r²SCAN relaxation in VASP, with core levels and a triplet's single point, 3 runs (216 atoms): 640 to 2,782 s each on 16 vCPUs (AMD EPYC).", "r²SCAN relaxation of the perfect cell in VASP, with core levels (216 atoms): 403 s on 16 vCPUs (AMD EPYC).", "r²SCAN single point in VASP, and its Bader charges in critic2, 4 runs (216 atoms): 897 to 1,147 s each on 16 vCPUs (AMD EPYC).", "r²SCAN single points without a core hole and with each, in VASP, from a semilocal warm-up, 5 runs (216 atoms): 772 to 1,602 s each on 16 vCPUs (AMD EPYC).", "HSE06 single point without a core hole, in VASP, from a semilocal warm-up, 6 runs (216 atoms): 1,335 to 2,746 s each on 16 vCPUs (AMD EPYC, Intel Xeon).", "HSE06 single point with a core hole, in VASP, from a semilocal warm-up, 6 runs (216 atoms): 1,423 to 2,711 s each on 16 vCPUs (AMD EPYC, Intel Xeon).", "PBEsol single points without a core hole and with each, in VASP, from a semilocal warm-up, 5 runs (216 atoms): 281 to 1,041 s each on 16 vCPUs (AMD EPYC).", "PBEsol single point without a core hole, in VASP, from a semilocal warm-up (216 atoms): 180 s on 16 vCPUs (AMD EPYC)."]}